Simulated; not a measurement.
{"formula": "GdNi4Si", "space_group": "Cmmm", "property": "orbital make-up of the electronic states", "method": {"name": "r²SCAN, with Löwdin's projections of the states", "program": "our DFT code", "known_error": "In our tests on 61 crystals, our DFT code and VASP agreed within 0.05 eV on a centre and 1 point on a share nine times in ten, but another choice of orbitals often changes a share by 10 to 60% of itself, and typically moves a centre by 0.1 eV, or by 0.3 for an early metal's d and 0.7 for a metal's p."}, "notes": ["Our DFT code projects the states on free atoms' orbitals, made orthogonal by Löwdin's method, and our own script averages over energy, so counts and shares are approximate.", "A shell's centre is the mean energy of the middle 80% of its filled states, over all its element's atoms, and its marks are the means around their 10% and 90% points. Its count includes its share of the bonds, so a formally empty shell has one too.", "r²SCAN puts Gd's filled 4f states about 3 eV too high, and its empty ones too low.", "Energies are from the Fermi level, and states are counted down to −12 eV, or −17 for Gd 5d and Si 3p. A shell may have gaps between its marks, so its centre is a mean and needn't be a level. Weight in a distant band can pull a mark far out, and the centre too.", "Densities of states are of both spins, and are converged to about 5%, except beside narrow peaks and in dips. Those at the Fermi level are averaged over about 0.1 eV, so beside a steep edge they take in its tail.", "The rest of the states lies in shells that aren't named, such as most elements' outer s, or in no orbital, as between the atoms. Most metals' empty p shells aren't projected on, so their neighbours' counts and shares take in part of that weight.", "The d shell of Gd is wide enough to take in part of the neighbours' states, so its weight in the filled states and at the Fermi level can be too high.", "These states are calculated without spin–orbit coupling, which would split Gd 4f.", "The remaining notes are on the crystal's structure and ground state.", "r²SCAN can choose the wrong magnetic order in a metal."], "caution": "The crystal's structure or ground state is in some doubt; see the notes after the results.", "values": {"filled_shells": {"Gd 5d": {"electrons_per_atom": 2.4, "centre_eV": -2.98, "lower_mark_eV": -6.5, "upper_mark_eV": -0.7}, "Gd 4f": {"electrons_per_atom": 7.1, "centre_eV": -4.72, "lower_mark_eV": -4.8, "upper_mark_eV": -4.6}, "Ni 3d": {"electrons_per_atom": 8.9, "centre_eV": -2.04, "lower_mark_eV": -3.7, "upper_mark_eV": -0.8}, "Si 3p": {"electrons_per_atom": 3.1, "centre_eV": -4.34, "lower_mark_eV": -6.3, "upper_mark_eV": -1.3}}, "states_at_the_fermi_level_per_eV_per_atom": 0.6, "mean_states_per_eV_per_atom_in_ranges_from_the_fermi_level": {"−1.5 to 0 eV": 1.6, "−0.3 to 0 eV": 0.58, "0 to 0.3 eV": 0.54, "0 to 1.5 eV": 0.55}, "shares_at_the_fermi_level_percent": {"Ni 3d": 61, "Gd 5d": 13, "Si 3p": 10, "Gd 4f": 1, "the rest": 16}, "states_at_the_fermi_level_per_eV_per_atom_of_its_element": {"Gd 5d": 0.46, "Gd 4f": 0.025, "Ni 3d": 0.55, "Si 3p": 0.37}}, "structure": {"cell": {"a": 5.053, "b": 8.139, "c": 3.919}, "sites": [["Gd", "2a", 0, 0, 0], ["Ni", "4f", 0.25, 0.25, 0.5], ["Ni", "4i", 0, 0.3414, 0], ["Si", "2c", 0.5, 0, 0.5]], "relaxed_in": "r²SCAN", "starting_structure": "a calculated one from the Open Quantum Materials Database"}, "ground_state": {"method": "r²SCAN", "program": "our DFT code", "energy_above_hull_meV_per_atom": 0, "magnetic_order": "ferromagnetic", "kind_of_order_is_decided_in_this_method": false}, "notes_on_the_results": {"notes": ["Within 1.5 eV of the Fermi level the density of states, per eV and atom and averaged over about 0.1 eV, is highest (2.91) at −1.10 eV. It stays above half of that from −1.68 to −0.68 eV, which reaches beyond those 1.5 eV. Within 1.5 eV of the Fermi level it is lowest (0.41) at the upper end of that range.", "The remaining notes are on the crystal's structure and ground state.", "The magnetic order is undecided, since the lowest states are too close to rank with confidence."]}, "run_times": {"this_property": ["Our DFT code, r²SCAN single point with density of states (6 atoms, 576 k-points, 3,825-point k-mesh for the density of states, spin-polarised): 43 s on 16 vCPUs (AMD EPYC)."]}}